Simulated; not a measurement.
{"formula": "YMg3Ag2", "space_group": "P6_3/mmc", "property": "orbital make-up of the electronic states", "method": {"name": "r²SCAN, with Löwdin's projections of the states", "program": "our DFT code", "known_error": "In our tests on 61 crystals, our DFT code and VASP agreed within 0.05 eV on a centre and 1 point on a share nine times in ten, but another choice of orbitals often changes a share by 10 to 60% of itself, and typically moves a centre by 0.1 eV, or by 0.3 for an early metal's d and 0.7 for a metal's p."}, "notes": ["Our DFT code projects the states on free atoms' orbitals, made orthogonal by Löwdin's method, and our own script averages over energy, so counts and shares are approximate.", "A shell's centre is the mean energy of the middle 80% of its filled states, over all its element's atoms, and its marks are the means around their 10% and 90% points. Its count includes its share of the bonds, so a formally empty shell has one too.", "Energies are from the Fermi level, and states are counted down to −12 eV, or −17 for Y 4d. A shell may have gaps between its marks, so its centre is a mean and needn't be a level. Weight in a distant band can pull a mark far out, and the centre too.", "Densities of states are of both spins, and are converged to about 5%, except beside narrow peaks and in dips. Those at the Fermi level are averaged over about 0.1 eV, so beside a steep edge they take in its tail.", "The d shell of Y is wide enough to take in part of the neighbours' states, so its weight in the filled states and at the Fermi level can be too high."], "caution": "Some of these results are doubtful; see the notes after them.", "structure": {"cell": {"a": 4.762, "c": 13.153}, "sites": [["Y", "2b", 0, 0, 0.25], ["Mg", "2a", 0, 0, 0], ["Mg", "4f", "1/3", "2/3", 0.0902], ["Ag", "4f", "1/3", "2/3", 0.6318]], "relaxed_in": "r²SCAN", "starting_structure": "a calculated one from the Alexandria database"}, "values": {"filled_shells": {"Y 4d": {"electrons_per_atom": 2.5, "centre_eV": -1.55, "lower_mark_eV": -4.9, "upper_mark_eV": -0.2}, "Ag 4d": {"electrons_per_atom": 9.8, "centre_eV": -5.22, "lower_mark_eV": -5.6, "upper_mark_eV": -4.7}}, "states_at_the_fermi_level_per_eV_per_atom": 0.64, "mean_states_per_eV_per_atom_in_ranges_from_the_fermi_level": {"−1.5 to 0 eV": 0.46, "−0.3 to 0 eV": 0.55, "0 to 0.3 eV": 0.51, "0 to 1.5 eV": 0.45}, "shares_at_the_fermi_level_percent": {"Y 4d": 48, "Ag 4d": 3, "the rest": 49}, "states_at_the_fermi_level_per_eV_per_atom_of_its_element": {"Y 4d": 1.86, "Ag 4d": 0.055}}, "ground_state": {"method": "r²SCAN", "program": "our DFT code", "energy_above_hull_meV_per_atom": 22, "magnetic_order": "none"}, "notes_on_the_results": {"notes": ["Within 1.5 eV of the Fermi level the density of states, per eV and atom and averaged over about 0.1 eV, is highest (0.64) at the Fermi level. Within 1.5 eV of the Fermi level it is lowest (0.34) at the lower end of that range.", "The rest of the states lies in shells that aren't named, such as most elements' outer s, or in no orbital, as between the atoms. At the Fermi level it is so large that the named shells are a poor description. Most metals' empty p shells aren't projected on, so their neighbours' counts and shares take in part of that weight."]}, "run_times": {"this_property": ["Our DFT code, r²SCAN single point with density of states (12 atoms, 243 k-points, 1,280-point k-mesh for the density of states): 12 s on 16 vCPUs (AMD EPYC)."]}}